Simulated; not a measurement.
{"formula": "SF6", "space_group": "C2/m", "property": "point defect", "of": {"defect": "O on F's site", "site": ["F", "8j", 0.0666, 0.1393, 0.876]}, "method": {"name": "r²SCAN+rVV10 supercell at one k-point, searched from several starting structures in PBEsol, corrected for its size, and set against HSE06's band edges", "program": "VASP 6.6.1, with our DFT code for the band edges and the permittivity, and pydefect 0.10.1 for the correction", "known_error": "Twenty-four acceptors' levels were 0.26 eV from measured ones on average, and mostly too deep; formation energies were 0.5 eV off for Schottky and Frenkel pairs, nearly all in halides, and a like calculation of neutral oxygen vacancies was 0.8 eV off."}, "notes": ["Only the nearest neighbours are listed, so longer bonds may be left out.", "The remaining notes are on the crystal's structure and ground state.", "In a crystal of molecules, the gap in r²SCAN+rVV10 was typically 35 to 45% narrower than by G₀W₀ in our tests."], "caution": "Some of these results are doubtful; see the notes after them.", "structure": {"cell": {"a": 13.445, "b": 7.991, "c": 4.643, "beta": 95.78}, "sites": [["S", "2a", 0, 0, 0], ["S", "4i", 0.3319, 0, 0.42], ["F", "4i", 0.0705, 0, 0.2917], ["F", "4i", 0.2533, 0, 0.6493], ["F", "4i", 0.4104, 0, 0.1906], ["F", "8j", 0.0666, 0.1393, 0.876], ["F", "8j", 0.1063, 0.3607, 0.4019], ["F", "8j", 0.23, 0.3607, 0.7584]], "relaxed_in": "r²SCAN+rVV10", "starting_structure": "a measured one from the Crystallography Open Database"}, "values": {"stable_charges": null, "transition_levels": null, "formation_energy_with_fermi_level_at_valence_band_top_eV": null, "formation_energy_with_fermi_level_in_mid_gap_eV": null}, "ground_state": {"method": "r²SCAN+rVV10", "program": "our DFT code", "energy_above_hull_meV_per_atom": 0, "magnetic_order": "none"}, "notes_on_the_results": {"notes": ["Charges from +3 to −1 were calculated, in a supercell of 126 atoms whose images lie 11.6 Å apart. There, at one k-point, VASP relaxed 15 defect structures with PBEsol, and then, with r²SCAN+rVV10, the best at each charge that the defect held. A relaxation stops, often at its first step in the second functional, once it is predicted to gain under 4 meV more in the first or 8 meV in the second, and that gain is counted. One that runs out of steps may have up to 50 meV left. The size correction (after Kumagai and Oba) uses a static permittivity of 2.5. Of three sites it is on the one that is lowest at a charge of −1, by 0.01 and 0.01 eV in PBEsol. Its other charges were started only there, and on another site its levels may differ. Of the six sites that F has, only three were calculated.", "The band edges are HSE06's, by our DFT code, 9.2 eV apart. Aligned by the mean electrostatic potential, HSE06's valence-band top lies 1.23 eV below r²SCAN+rVV10's, and its conduction-band bottom 0.72 eV above r²SCAN+rVV10's, whose gap is 7.25 eV with the supercell's settings. Unless it is said below, a deep level stays put while those edges move, so its depth changes by that edge's shift.", "The defect's levels aren't settled, since at a charge of +3 and +1 a run didn't finish or didn't settle.", "The study goes on without counting those runs of the defect, so none of the numbers below is settled. That leaves no calculated state at a charge of +3, though one there may be stable. It may lie far lower, so any formation energy below may be far too high, and any charge beyond those that were calculated is a guess. As the Fermi level rises through the gap, the defect's charge goes from +1 to 0, then −1. (+1/0) lies 0.06 eV above the valence-band top and 9.13 eV below the conduction-band bottom. (0/−1) lies 5.51 eV above the valence-band top and 3.69 eV below the conduction-band bottom. A missing state could only deepen the acceptor level.", "At a charge of −1, it has 1 S at 1.45 Å, where F had 1 S at 1.57 Å. At a charge of 0, with one unpaired electron and 82% of the atoms' spin on one O, it has 1 S at 1.58 Å, where F had 1 S at 1.57 Å. At a charge of +1, it has 1 S at 1.60 Å, where F had 1 S at 1.57 Å.", "Formation energy, not settled: 2.24 eV with the Fermi level in mid-gap (2.18 eV at the valence-band top and −1.44 eV at the conduction-band bottom), under the conditions of growth that favour the defect most, with chemical potentials, counted from the elements at 0 K, of −1.10 eV for O and −1.89 eV for F, in equilibrium with O₂ gas at 1000 K and 1 bar and solid SO₂F₂ from the Materials Project. Where the energy is below zero, the defect would form until it had moved the Fermi level.", "At a charge of −1 the defect can capture a hole from the valence-band top, which frees 5.51 eV. Its luminescence isn't settled, since its levels aren't, so these numbers are only for information. The atoms then move, by 1.3 amu^½ Å in mass-weighted distance, and give 1.30 eV to phonons, so the emission peaks at 4.21 eV. Of that relaxation, 0.23 eV is the correction for the cell's size, mostly for the ions' polarisation beyond it. The motion and its forces are only those within the cell. By the forces that set off that motion, the phonons' mean energy is 92 meV, and so the Huang–Rhys factor is 14. That makes the band 0.82 eV wide at half its height in the cold, and 0.84 eV at 300 K. The two states' parabolas cross 3.4 eV up, which is the classical barrier to capture without light. Any error in HSE06's gap passes into these energies.", "At a charge of +1 at least one starting structure didn't settle, or rearranged the whole cell, and is left out. (+1/0) lies inside r²SCAN+rVV10's own valence band, and is in the gap only if it really stays put while that edge moves to HSE06's.", "The remaining notes are on the crystal's structure and ground state.", "Its volume ends 7% smaller than in the measured structure from which it began. The calculation leaves out thermal and zero-point expansion."]}, "run_times": {"this_property": ["Our DFT code, r²SCAN single point (21 atoms, 36 k-points): 7 s on 4 vCPUs (Intel Xeon).", "Our DFT code, r²SCAN single point (21 atoms, 144 k-points): 12 s on 16 vCPUs (Intel Xeon).", "Our DFT code, r²SCAN single point with band energies, 2 runs (21 atoms): 8 s (105 k-points, bands at 4 k-points) and 10 s (36 k-points, bands at 92 k-points) on 16 vCPUs (Intel Xeon).", "Our DFT code, r²SCAN single point with band energies (21 atoms, 36 k-points, bands at 30 k-points): 13 s on 4 vCPUs (Intel Xeon).", "Our DFT code, HSE06 single point with band energies (21 atoms, 36 k-points, bands at 1 k-point): 2.3 min on 16 vCPUs (Intel Xeon).", "Our DFT code, r²SCAN DFPT Γ-point phonons, permittivity and Born charges with their ground state (21 atoms, 36 k-points): 4.9 min on 16 vCPUs (Intel Xeon).", "pydefect, finite-size charge corrections, 14 runs: 2 to 3 s each on 4 vCPUs (AMD EPYC), summing to 31 s.", "Its runs, timed or not, include those on the perfect crystal, and any on an element, but not those behind its hull of competing phases."]}}